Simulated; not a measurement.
{"formula": "Ba2CdIrO6", "space_group": "Fm-3m", "property": "effective masses", "method": {"name": "r²SCAN without spin–orbit coupling or phonons, as the bare bands' conductivity masses, averaged over each edge's carriers at 300 K", "program": "The DFT code and BoltzTraP2 26.3.1"}, "notes": ["The distance to the next band is the least at one k-point, among the states within 0.1 eV of the edge.", "The masses are averaged over magnetic domains.", "Spin–orbit coupling on its heavy atoms can change the masses markedly.", "The moments are held in their order, which a real crystal may have lost at 300 K. Another order, even of nearly the same energy, can halve or double a heavy mass.", "The remaining notes are on the crystal's structure and ground state.", "With spin–orbit coupling a gap in r²SCAN is usually too narrow, so it needn't be nearer the real one than the gap without.", "The magnetic orders were compared without spin–orbit coupling, which is strong on Ir, and can change which is lowest.", "r²SCAN can choose the wrong magnetic order, or give one to a crystal that really has none."], "caution": "Some of these results are doubtful; see the notes after them.", "structure": {"cell": {"a": 8.332}, "sites": [["Ba", "8c", 0.25, 0.25, 0.25], ["Cd", "4a", 0, 0, 0], ["Ir", "4b", 0.5, 0.5, 0.5], ["O", "24e", 0.2685, 0, 0]], "relaxed_in": "r²SCAN", "starting_structure": "a calculated one from the Alexandria database"}, "values": {"electron_mass_mₑ": 3.5, "electron_density_of_states_mass_mₑ": 3.5, "effective_density_of_conduction_states_at_300_K_per_cm3": 1.6e+20, "distance_to_the_next_conduction_band_of_its_spin_eV": 0.0, "hole_mass_mₑ": 2.7, "hole_density_of_states_mass_mₑ": 3.4, "effective_density_of_valence_states_at_300_K_per_cm3": 1.6e+20, "distance_to_the_next_valence_band_of_its_spin_eV": 0.0}, "ground_state": {"method": "r²SCAN", "program": "dft", "energy_above_hull_meV_per_atom": 0, "magnetic_order": "antiferromagnetic"}, "notes_on_the_results": {"notes": ["The gap of these bands, 0.86 eV, is well under HSE06's, 2.04, so their edges may be other states than the real ones, or have other shapes.", "The magnetic cell is twice as large as the crystal's primitive cell. That folds the bands, so the next band can be the same one, brought from another wavevector.", "A check of the slopes at some points suggests that the interpolation makes the holes about 8% too heavy.", "The remaining notes are on the crystal's structure and ground state.", "Without a U, the gap in r²SCAN of a compound with moments on an open d shell can be several times too narrow."], "on_the_method": {"known_error": "We have no test on magnets or on bands as narrow as its electrons', whose masses depend strongly on the functional, and whose real carriers often hop as small polarons."}}, "run_times": {"this_property": ["r²SCAN single point with band energies, 5 runs (20 atoms, 150 k-points, spin-polarised): from 16 s (bands at 30 k-points) to 44 s (bands at 320 k-points) on 16 vCPUs (AMD EPYC), summing to 2.6 min.", "BoltzTraP2, band interpolation and Boltzmann transport (20 atoms, 12 bands, 349 irreducible k-points): 9 s on 4 vCPUs (Intel Xeon).", "Together these used 42 vCPU-minutes."]}}